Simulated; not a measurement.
{"formula": "Ir2Pt", "space_group": "I4/mmm", "property": "electric field gradients and quadrupole couplings", "method": {"name": "r²SCAN", "program": "dft", "known_error": "These runs use's own PAW data, which differ from the ground state's."}, "notes": ["The gradients are for atoms at rest. Vzz is the tensor's principal value of largest size. A coupling is the size of eQVzz/h, for the isotope's tabulated quadrupole moment Q (Stone, IAEA, INDC(NDS)-0833, 2021).", "Spin–orbit coupling is left out, which can move the gradients at and beside Ir and Pt. In our tests it moved some heavy elements' by next to nothing, and Bi's in Bi₂Se₃ by over half.", "We haven't compared a gradient at Pt with measurement, so the known error doesn't cover it."], "caution": "Some of these results are doubtful; see the notes after them.", "structure": {"cell": {"a": 2.737, "c": 11.692}, "sites": [["Ir", "4e", 0, 0, 0.3276], ["Pt", "2a", 0, 0, 0]], "relaxed_in": "r²SCAN", "starting_structure": "a calculated one from the Alexandria database"}, "values": {"sites": {"Ir": {"Vzz_1e21_V_per_m2": -1.4, "asymmetry": 0.0, "Vzz_axis": "along c", "isotope": "191Ir", "quadrupole_coupling_size_MHz": 27.6, "highest_NQR_line_MHz": 13.8}, "Pt": {"Vzz_1e21_V_per_m2": 0.4, "asymmetry": 0.0}}}, "ground_state": {"method": "r²SCAN", "program": "dft", "energy_above_hull_meV_per_atom": 51, "magnetic_order": "none"}, "notes_on_the_results": {"notes": ["By Löwdin's projections in the DFT code, Ir's d orbitals hold 7.86 electrons, and dxy + dx²−y² − (dxz + dyz)/2 − dz² is −0.03, with z along the axis of Vzz. These counts move charge from anions to cations, so they compare only between sites with like neighbours, and to about 0.03 electron. A positive imbalance makes Vzz more positive, but uneven p orbitals, which aren't counted, often outweigh it.", "The gradient at Pt is what is left of large parts that cancel.", "The gradient at Ir is less sure than the known error says.", "At Pt, a coarser mesh of k-points may change the gradient by up to a quarter, or by 0.04 × 10²¹ V/m² where it is small."]}, "run_times": {"this_property": ["r²SCAN single point with electric field gradients (3 atoms, 24,696 k-points): 63 s on 4 vCPUs (Intel Xeon).", "r²SCAN single point with electric field gradients on a coarser k-mesh as a check (3 atoms, 9,000 k-points): 22 s on 4 vCPUs (Intel Xeon).", "r²SCAN single point (3 atoms, 4,608 k-points): 15 s on 4 vCPUs (Intel Xeon).", "Together these used 6.7 vCPU-minutes."]}}